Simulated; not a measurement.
{"formula": "SrTiO3", "space_group": "Pm-3m", "property": "relaxed structure and ground state", "method": {"name": "vdW-DF-cx", "program": "VASP 6.6.1", "in_general": "The crystal is relaxed with density functional theory in VASP, a plane-wave PAW code, using vdW-DF-cx, a nonlocal van der Waals functional, with spin. DFT starts from a learned potential's guess (PET-MAD or PET-OMat) where that lies near the starting structure, and from the starting structure too where the guess goes far. A few collinear magnetic orders are tried wherever a moment survives, and the relaxation keeps the starting symmetry unless such an order lowers it. All this is at 0 K, for perfectly ordered crystals, without zero-point energy, spin–orbit coupling or a Hubbard U. VASP gives the energies, forces and stresses, and our own optimiser moves the atoms and the cell, with the stress corrected for the finite cutoff."}, "values": {"volume_Å3_per_atom": 11.86, "density_g_per_cm3": 5.14, "formation_energy_eV_per_atom": -3.34, "band_gap_eV": 1.86, "least_direct_gap_eV": 2.21, "magnetic_order": "none"}, "structure": {"cell": {"a": 3.9}, "sites": [["Sr", "1a", 0, 0, 0], ["Ti", "1b", 0.5, 0.5, 0.5], ["O", "3c", 0, 0.5, 0.5]], "relaxed_in": "vdW-DF-cx", "starting_structure": "a measured one from the Crystallography Open Database", "before_relaxation": {"space_group": "Pm-3m", "cell": {"a": 3.905}, "sites": [["Sr", "1a", 0, 0, 0], ["Ti", "1b", 0.5, 0.5, 0.5], ["O", "3c", 0, 0.5, 0.5]]}}, "measured": ["Measured at an unlisted temperature: a = 3.905 Å (Longo et al., Physical Chemistry Chemical Physics, 2010; COD 7212245). The relaxed volume is 0.4% smaller."], "notes_on_the_results": {"notes": ["Relaxed SrTiO₃: space group Pm-3m, 5 atoms in the primitive cell, 11.86 Å³ per atom, 5.14 g/cm³", "Neighbours: Sr has 12 O at 2.76 Å [SrO₁₂ cuboctahedron]. Ti has 6 O at 1.95 Å [TiO₆ octahedron]. O has 2 Ti at 1.95 Å (180° apart) and 4 Sr at 2.76 Å. The shortest Sr–Ti distance is 3.38 Å, Sr–Sr 3.90 Å and Ti–Ti 3.90 Å.", "Formation energy: −3.340 eV per atom, from fcc Sr (space group Fm-3m), ω-Ti (space group P6/mmm; vdW-DF-cx puts this form 14 meV per atom lower than hcp Ti) and O₂ molecules.", "Magnetism: no moments survive from a start with parallel spins.", "Band gap (vdW-DF-cx): 1.86 eV, indirect, from R to Γ. The least direct gap is 2.21 eV, at Γ."]}, "run_times": {"this_calculation": ["VASP, vdW-DF-cx single point, 2 runs (5 atoms): 27 s (5×5×5 k-mesh, spin-polarised, light settings) and 30 s (500 k-points) on 16 vCPUs.", "The learned potential PET-OMat, finite-difference Hessian to precondition DFT's relaxation (5 atoms): 9 s on 4 vCPUs (Intel Xeon).", "VASP, vdW-DF-cx relaxation (5 atoms, 5×5×5 k-mesh, 3 steps): 46 s on 16 vCPUs (AMD EPYC).", "VASP, vdW-DF-cx single point with band energies (5 atoms, 128 k-points, bands at 49 k-points): 32 s on 16 vCPUs (AMD EPYC).", "Together these used 37 vCPU-minutes."]}}